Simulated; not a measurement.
{"formula": "Y2MgRuC", "space_group": "P4/mmm", "property": "plasma frequency and Fermi velocity", "method": {"name": "r²SCAN", "program": "The DFT code and BoltzTraP2 26.3.1", "known_error": "In our tests on 28 metals, its plasma frequencies missed the measured ones by 13% in the median and were mostly too high, most of all in the magnets Fe and FeSn, at 1.7 and 2.6 times the measured."}, "notes": ["BoltzTraP2 interpolated the bands from 195 irreducible k-points. The sums over the Fermi surface are at 300 K, without spin–orbit coupling. The plasma frequency is Drude's, unscreened. All electrons are taken to have one mean free path λ, which isn't calculated. Correlations that make electrons heavier are left out."], "structure": {"cell": {"a": 5.031, "c": 3.924}, "sites": [["Y", "2e", 0, 0.5, 0.5], ["Mg", "1a", 0, 0, 0], ["Ru", "1c", 0.5, 0.5, 0], ["C", "1d", 0.5, 0.5, 0.5]], "relaxed_in": "r²SCAN", "starting_structure": "a calculated one from the Alexandria database"}, "values": {"plasma_frequency_eV": 3.07, "rms_fermi_velocity_1e5_m_per_s": 5.0, "resistivity_times_mean_free_path_1e-16_ohm_m2": 27.0, "lowest_plasma_frequency_eV": 2.91, "highest_plasma_frequency_eV": 3.37, "resistivity_times_mean_free_path_along_best_axis_1e-16_ohm_m2": 24.1, "resistivity_times_mean_free_path_along_worst_axis_1e-16_ohm_m2": 28.7}, "ground_state": {"method": "r²SCAN", "program": "dft", "energy_above_hull_meV_per_atom": 0, "magnetic_order": "none"}, "notes_on_the_results": {"notes": ["The plasma frequency is 2.91 eV in the ab plane and 3.37 along c, with a root mean square of 3.07. On their own k-mesh, these sums have 0.29 states per eV and atom at the Fermi level.", "The resistivity times λ is 28.7 × 10⁻¹⁶ Ω m² in the ab plane and 24.1 along c, with a harmonic mean of 27.0."]}, "run_times": {"this_property": ["r²SCAN single point with band energies, 3 runs (5 atoms, 432 k-points): from 12 s (bands at 90 k-points) to 17 s (bands at 320 k-points) on 4 vCPUs (AMD EPYC), summing to 41 s.", "BoltzTraP2, band interpolation and Boltzmann transport, 2 runs (5 atoms, 5 bands): 5 s (90 irreducible k-points) and 5 s (195 irreducible k-points) on 4 vCPUs (AMD EPYC).", "Together these used 3.4 vCPU-minutes."]}}